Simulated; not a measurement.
{"formula": "NiBi", "space_group": "Cmcm", "property": "orbital make-up of the electronic states", "method": {"name": "r²SCAN, with Löwdin's projections of the states", "program": "our DFT code", "known_error": "In our tests on 61 crystals, our DFT code and VASP agreed within 0.05 eV on a centre and 1 point on a share nine times in ten, but another choice of orbitals often changes a share by 10 to 60% of itself, and typically moves a centre by 0.1 eV, or by 0.3 for an early metal's d and 0.7 for a metal's p."}, "notes": ["Our DFT code projects the states on free atoms' orbitals, made orthogonal by Löwdin's method, and our own script averages over energy, so counts and shares are approximate.", "A shell's centre is the mean energy of the middle 80% of its filled states, over all its element's atoms, and its marks are the means around their 10% and 90% points. Its count includes its share of the bonds, so a formally empty shell has one too.", "Energies are from the Fermi level, and states are counted down to −12 eV, or −17 for Bi 6s and Bi 6p. A shell may have gaps between its marks, so its centre is a mean and needn't be a level. Weight in a distant band can pull a mark far out, and the centre too.", "Densities of states are of both spins, and are converged to about 5%, except beside narrow peaks and in dips. Those at the Fermi level are averaged over about 0.1 eV, so beside a steep edge they take in its tail.", "The rest of the states lies in shells that aren't named, such as most elements' outer s, or in no orbital, as between the atoms. Most metals' empty p shells aren't projected on, so their neighbours' counts and shares take in part of that weight.", "These states are calculated without spin–orbit coupling, which would split Bi 6p."], "caution": "The crystal's structure or ground state is in some doubt; see the notes after the results.", "values": {"filled_shells": {"Ni 3d": {"electrons_per_atom": 9.0, "centre_eV": -1.66, "lower_mark_eV": -3.0, "upper_mark_eV": -0.7}, "Bi 6s": {"electrons_per_atom": 1.9, "centre_eV": -11.15, "lower_mark_eV": -13.0, "upper_mark_eV": -5.2}, "Bi 6p": {"electrons_per_atom": 3.3, "centre_eV": -3.7, "lower_mark_eV": -7.1, "upper_mark_eV": -1.0}}, "states_at_the_fermi_level_per_eV_per_atom": 0.62, "mean_states_per_eV_per_atom_in_ranges_from_the_fermi_level": {"−1.5 to 0 eV": 1.67, "−0.3 to 0 eV": 0.65, "0 to 0.3 eV": 0.52, "0 to 1.5 eV": 0.46}, "shares_at_the_fermi_level_percent": {"Ni 3d": 56, "Bi 6p": 33, "Bi 6s": 5, "the rest": 6}, "states_at_the_fermi_level_per_eV_per_atom_of_its_element": {"Ni 3d": 0.69, "Bi 6s": 0.06, "Bi 6p": 0.41}}, "structure": {"cell": {"a": 3.721, "b": 10, "c": 4.016}, "sites": [["Ni", "4c", 0, 0.0758, 0.25], ["Bi", "4c", 0, 0.3611, 0.25]], "relaxed_in": "r²SCAN", "starting_structure": "a calculated one from the Materials Cloud three-dimensional crystals database, as copied in the data set Massive Atomic Diversity"}, "ground_state": {"method": "r²SCAN", "program": "our DFT code", "energy_above_hull_meV_per_atom": 139, "magnetic_order": "none"}, "notes_on_the_results": {"notes": ["Within 1.5 eV of the Fermi level the density of states, per eV and atom and averaged over about 0.1 eV, is highest (3.80) at −1.20 eV. It stays above half of that from −1.43 to −0.93 eV. Within 1.5 eV of the Fermi level it is lowest (0.34) at the upper end of that range.", "The remaining notes are on the crystal's structure and ground state.", "Another structure of this formula, one from the Materials Project in space group P6_3/mmc, lies 115 meV per atom below the crystal."]}, "run_times": {"this_property": ["Our DFT code, r²SCAN single point with density of states (4 atoms, 900 k-points, 5,776-point k-mesh for the density of states): 12 s on 16 vCPUs (AMD EPYC)."]}}